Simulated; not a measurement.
{"formula": "Fe2Al", "space_group": "P-3m1", "property": "surface energy and work function", "of": {"face": "(1 0 -1 0)", "termination": "half a plane of Al, with Fe at 1.18 Å beneath it as cut"}, "method": {"name": "r²SCAN on a slab", "program": "dft", "known_error": "In our r²SCAN tests on four faces of Fe and Ni, work functions were 0.25 to 1.0 eV too low, and Fe's mean surface energy matched measurement; other magnets' are untested."}, "notes": ["The slab was started in the crystal's magnetic order, and no other was tried at the face.", "The surface stress is rough: in our test on one face of a metal, it went from 0.8 to 1.9 N/m with the mesh and the thickness.", "The moments are sizes, for each element's outermost atoms, however deep those lie. Each is within a sphere whose radius is about 0.4 of its atom's shortest bond, so a change in that bond at the face changes the value by that alone.", "The cut leaves half of one plane on each side, and a face that ends in a whole plane can have very different values.", "The cut breaks 57.5 Fe–Al (2.55 to 2.85 Å) and 9.6 Fe–Fe (2.44 Å) bonds per nm², for the two new faces together.", "The slab is bare and stoichiometric. A learned potential (PET-OMat) chose its cut and starting positions, from which r²SCAN relaxed it. A reconstruction may have been missed, and no other thickness was tried.", "The remaining notes are on the crystal's structure and ground state.", "r²SCAN can give a metal moments that are too large, or that the real one lacks, and can choose the wrong order."], "values": {"surface_energy_J_per_m2": 2.51, "work_function_eV": 4.64, "tensile_surface_stress_averaged_over_directions_N_per_m": 2.4, "outer_atoms_move_out_from_slab_middle_A": {"Al": -0.08}, "moment_within_spheres_of_topmost_atoms_μB": {"Fe": 2.88}, "their_moment_within_spheres_in_the_crystal_μB": {"Fe": 2.55}}, "structure": {"cell": {"a": 4.086, "c": 2.556}, "sites": [["Fe", "2d", "1/3", "2/3", 0.3775], ["Al", "1a", 0, 0, 0]], "relaxed_in": "r²SCAN", "starting_structure": "a calculated one from the Alexandria database", "slab": {"atoms": 24, "thickness_A": 14.2, "surface_cell": {"a": 2.56, "b": 8.17, "gamma": 90.0}}}, "ground_state": {"method": "r²SCAN", "program": "dft", "energy_above_hull_meV_per_atom": 0, "magnetic_order": "ferromagnetic"}, "notes_on_the_results": {"notes": ["Another cut of this face gives 2.36 J/m², as the mean of its two sides."]}, "run_times": {"this_property": ["The learned potential PET-OMat, first guess at the structure, which DFT may not use (3 atoms): 6 s on 4 vCPUs (AMD EPYC).", "The learned potential PET-OMat, screening and relaxations of candidate slabs, 3 runs (at most 96 atoms): from 21 s (1 face) to 1.8 min (13 faces) on 16 vCPUs (AMD EPYC), summing to 2.8 min.", "r²SCAN relaxation in a fixed cell, 5 runs (spin-polarised, cell with vacuum): from 20 s (15 atoms, 81 k-points, 5 steps) to 79 s (30 atoms, 54 k-points, 5 steps) on 16 vCPUs (AMD EPYC), summing to 3.5 min.", "r²SCAN single point, 7 runs (spin-polarised): from 23 s (15 atoms, 196 k-points, cell with vacuum) to 78 s (30 atoms, 112 k-points, cell with vacuum) on 16 vCPUs (AMD EPYC), summing to 5.0 min.", "r²SCAN single point, 3 runs (3 atoms, spin-polarised): from 20 s (5,096 k-points) to 1.8 min (5,852 k-points) on 4 vCPUs (AMD EPYC), summing to 3.1 min.", "Together these used 3.2 vCPU-hours.", "These runs were for 5 cuts of its faces together."]}}